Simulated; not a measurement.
{"conductor": "NiSi (MnP type)", "space_group": "Pnma", "boundary": "(110) twin boundary", "disorientation_deg": 67, "guest": "Mo in place of Ni", "series": ["The resistance that guests add to the (110) twin boundary of NiSi (MnP type)", "The resistance that Mo adds to conductors' grain boundaries"], "method": "Landauer transmission at zero bias between two semi-infinite perfect crystals, from plane-wave PAW DFT in our DFT code, in r²SCAN, PBEsol and LAK (the meta-GGA of Lebeda, Aschebrock and Kümmel), all on one structure. The junction's potential comes from a slab of 138 atoms, with about 15 Å or more of each crystal, k-points that span 38 Å or more, a Gaussian smearing of 0.1 eV and no search for lower electronic states. Each crystal's potential comes from a bulk run of its own. The plane waves fade out smoothly around 480 eV in r²SCAN, 360 eV in PBEsol and 570 eV in LAK. The conductance per area, G, is averaged over the electrons' energies at 300 K, with the atoms at rest, and is summed over 807 inequivalent k-points in r²SCAN, which the program refined. With G₁ and G₂ the perfect crystals' ballistic conductances, the specific resistance is 1/G − (1/G₁ + 1/G₂)/2, a formula that takes the arriving electrons' directions to be randomised. 1 fΩ m² is 10⁻¹⁵ Ω m². Those sizes and methods are of the cell with 2.94 guests per nm². The clean boundary has the same cutoffs, in its own repeat.", "structure_found_by": "The clean boundary is flat, ordered and at 0 K. 999 trials on interatomic potentials, ranked by the learned potential PET-MAD, proposed its forms, at the crystal's own composition. r²SCAN relaxed the best in a periodic bicrystal, whose boundaries are about 13 Å apart, and this is the lowest that ended soundly, or the simplest that ties with it. It was then set between two perfect crystals at r²SCAN's lattice, which were held at the offset of that bicrystal's grains, and r²SCAN relaxed the 18 Å between them again, in a slab with about 7 Å or more of each. At 1.47 guests per nm², a learned potential proposed the guest's sites, r²SCAN relaxed 5 of them, and the lowest sound one was taken. Each denser cell starts from that site in a smaller repeat, with no new search, so it needn't be the lowest form at its coverage, and whether it would form wasn't calculated. Every cell was relaxed as a bicrystal with guests at one of its two boundaries, whose grains could part and slide, and then between perfect crystals as the clean one was. The guests are an ordered array, and not a random one. The dilute guest had no moment over 0.1 μB, so no cell has spin.", "tests": "On 15 ordered grain boundaries in 11 conductors, 25 Å of each crystal in the slab changed the resistance by at most 0.5%. Relaxing a region about 10 Å thicker around each of those boundaries changed its resistance by at most 2%. As a second code, SIESTA with TBtrans repeated 200 of our smaller ordered boundaries in PBEsol, on the same structures and by the same formula. Of those, 95 had a guest, and 183 were drawn at random. It gave no result on 2 more. Our DFT code's whole resistance differed from SIESTA's by a median 1.3%, and by at most 20%. In seven null tests, in which the guest was the host's own atom in a shaken supercell, the resistance came within 1.5% of the clean boundary's, and our margin for a real change is twice that. Without the refined run, what the guests add in the main method moved by a median 0.2% of the clean boundary's resistance, and by at most 3%, in 51 cells of 19 cases. A null test at copper's coherent twin was then 3.6% off, so without that run the margin is 7% at a boundary that reflects under a tenth.", "lab_check": "We found no usable measurement of what a known amount of an impurity adds to a boundary's resistance. On elemental metals' clean boundaries this method missed its lab check, as in earlier studies, since real polycrystals resisted up to several times as much.", "the_dilute_site": {"about": "In r²SCAN, PBEsol and RPBE, on r²SCAN's structures, scaled to each method's lattice, at a fixed length and at 0 K. A negative energy favours the boundary over the guest's lowest such site in the bulk. In 20 tests, twice the area moved such an energy by about 0.04 eV on average (3 to 6% of the mean size), and by 0.2 eV at most. The lab check above isn't of these energies.", "sort": "in place of Ni", "distance_from_the_boundary's_plane_A": 1.24, "segregation_energy_eV": {"r²SCAN": -0.42, "PBEsol": -0.41, "RPBE": -0.4}}, "by_coverage": [{"guests_per_nm2": 1.47, "guests'_spacing_along_their_rows_and_between_those_A": [8.3, 8.2], "doubts": ["Some of these results are doubtful; see the notes after them."], "results": {"r²SCAN": {"specific_resistance_fOhm_m2": 1.6, "conductance_per_fOhm_m2": 0.3076, "perfect_crystal's_ballistic_conductance_per_fOhm_m2": 0.605, "percent_of_channels_reflected": 49.2, "program's_estimate_of_the_k_sum's_error_in_the_conductance_percent": 0.7}, "PBEsol": {"specific_resistance_fOhm_m2": 1.56, "conductance_per_fOhm_m2": 0.3142, "perfect_crystal's_ballistic_conductance_per_fOhm_m2": 0.617, "percent_of_channels_reflected": 49.1, "program's_estimate_of_the_k_sum's_error_in_the_conductance_percent": 0.7}, "LAK": {"specific_resistance_fOhm_m2": 1.62, "conductance_per_fOhm_m2": 0.304, "perfect_crystal's_ballistic_conductance_per_fOhm_m2": 0.599, "percent_of_channels_reflected": 49.3, "program's_estimate_of_the_k_sum's_error_in_the_conductance_percent": 0.7}}, "clean_boundary's_specific_resistance_fOhm_m2": {"r²SCAN": 1.17, "PBEsol": 1.15, "LAK": 1.19}, "added_resistance_fOhm_m2": {"r²SCAN": 0.43, "PBEsol": 0.41, "LAK": 0.43}, "added_as_percent_of_the_clean": {"r²SCAN": 37, "PBEsol": 36, "LAK": 37}, "agreement": "All 3 methods with a value have it raise the resistance, by 36% to 37%.", "in_r²SCAN": {"guest's_neighbours_within_1.25_times_its_shortest_bonds_A": {"Si": [2.39, 2.42, 2.44, 2.45, 2.5, 2.6], "Ni": [2.62, 2.73, 2.74, 2.77, 2.81]}, "widening_over_the_clean_boundary_A": 0.07, "grains'_slide_from_the_start_A": 0.09, "largest_change_in_a_distance_under_3.5_A_from_the_start_A": 0.05, "guest's_Bader_charge_e": 0.21}, "notes_on_the_results": {"doubts": ["In r²SCAN and PBEsol and LAK this cell or the clean one lacks the second, refined self-consistent run, so their difference is less sure."]}}, {"guests_per_nm2": 2.94, "guests'_spacing_along_their_rows_and_between_those_A": [5.6, 6.1], "doubts": ["Some of these results are doubtful; see the notes after them."], "results": {"r²SCAN": {"specific_resistance_fOhm_m2": 1.93, "conductance_per_fOhm_m2": 0.2789, "perfect_crystal's_ballistic_conductance_per_fOhm_m2": 0.605, "percent_of_channels_reflected": 53.9, "program's_estimate_of_the_k_sum's_error_in_the_conductance_percent": 0.9}, "PBEsol": {"specific_resistance_fOhm_m2": 1.9, "conductance_per_fOhm_m2": 0.2839, "perfect_crystal's_ballistic_conductance_per_fOhm_m2": 0.616, "percent_of_channels_reflected": 53.9, "program's_estimate_of_the_k_sum's_error_in_the_conductance_percent": 0.8}, "LAK": {"specific_resistance_fOhm_m2": 1.96, "conductance_per_fOhm_m2": 0.2755, "perfect_crystal's_ballistic_conductance_per_fOhm_m2": 0.599, "percent_of_channels_reflected": 54.0, "program's_estimate_of_the_k_sum's_error_in_the_conductance_percent": 0.8}}, "clean_boundary's_specific_resistance_fOhm_m2": {"r²SCAN": 1.17, "PBEsol": 1.15, "LAK": 1.19}, "added_resistance_fOhm_m2": {"r²SCAN": 0.76, "PBEsol": 0.75, "LAK": 0.77}, "added_as_percent_of_the_clean": {"r²SCAN": 65, "PBEsol": 65, "LAK": 65}, "agreement": "All 3 methods with a value have it raise the resistance, by 65%.", "in_r²SCAN": {"guest's_neighbours_within_1.25_times_its_shortest_bonds_A": {"Si": [2.4, 2.44, 2.45, 2.46, 2.54, 2.68, 2.96], "Ni": [2.57, 2.74, 2.77, 2.81, 2.83]}, "widening_over_the_clean_boundary_A": 0.15, "grains'_slide_from_the_start_A": 0.33, "largest_change_in_a_distance_under_3.5_A_from_the_start_A": 0.39, "guest's_Bader_charge_e": 0.24}, "notes_on_the_results": {"doubts": ["In r²SCAN and PBEsol and LAK this cell or the clean one lacks the second, refined self-consistent run, so their difference is less sure."]}}], "the_boundary": {"about": "In r²SCAN, for the clean boundary in the periodic bicrystal. A bond joins unlike atoms within 2.94 Å. An atom is disturbed if its neighbours lie, as a root mean square, over a tenth of the shortest bond from their places in either grain.", "lattice_constants_A": [5.111, 3.345, 5.569], "energy_J_m2": 0.647, "excess_volume_A3_per_A2": -0.05, "repeat's_area_A2": 34.0, "the_boundary's_plane_is": "a glide plane", "disturbed_atoms_per_nm2": 35.3, "net_bonds_missing_per_nm2": 0.0, "shortest_distances_A": {"bicrystal": {"Ni–Ni": 2.6, "Ni–Si": 2.25, "Si–Si": 2.5}, "bulk": {"Ni–Ni": 2.64, "Ni–Si": 2.26, "Si–Si": 2.65}}}, "structure_at_2.94_guests_per_nm2": {"guest's_place_among_the_atoms_between_counted_from_0": 22, "repeat_in_the_plane_A": [[5.5689, 0.0, 0.0], [0.0, 6.1081, 0.0]], "lower_crystal": {"fills_the_heights_below_A": 3.458, "vectors_A": [[5.5689, 0.0, 0.0], [0.0, 6.1081, 0.0], [0.0, -1.8314, 2.7987]], "atoms_A": [["Ni", 8.002, 5.073, 5.578], ["Ni", 5.217, 6.23, 8.334], ["Ni", 5.898, 8.368, 9.733], ["Ni", 8.682, 7.211, 6.978], ["Si", 4.629, 5.805, 6.057], ["Si", 7.414, 5.498, 7.855], ["Si", 9.27, 7.636, 9.254], ["Si", 6.485, 7.943, 7.457]]}, "atoms_between_A": [["Si", 3.701, 5.196, 3.662], ["Ni", 0.331, 5.923, 4.131], ["Ni", 3.116, 2.942, 4.173], ["Si", 0.922, 3.675, 4.66], ["Si", 1.85, 1.226, 5.051], ["Ni", 5.218, 1.967, 5.524], ["Ni", 2.43, 5.079, 5.586], ["Si", 4.624, 5.811, 6.045], ["Si", 3.698, 3.369, 6.463], ["Ni", 0.328, 4.112, 6.946], ["Ni", 3.126, 1.125, 6.976], ["Si", 0.946, 1.853, 7.411], ["Si", 1.842, 5.526, 7.858], ["Ni", 5.217, 0.161, 8.286], ["Ni", 2.435, 3.269, 8.403], ["Si", 4.612, 4.042, 8.861], ["Si", 3.718, 1.563, 9.28], ["Ni", 0.319, 2.324, 9.604], ["Ni", 3.105, 5.446, 9.776], ["Si", 0.83, 0.014, 10.276], ["Si", 1.823, 3.792, 10.626], ["Ni", 5.235, 4.356, 11.15], ["Mo", 2.326, 1.518, 11.4], ["Si", 4.654, 2.226, 11.584], ["Si", 3.965, 5.919, 12.073], ["Ni", 3.19, 3.814, 12.622], ["Ni", 0.303, 0.821, 12.823], ["Si", 0.986, 3.121, 13.071], ["Si", 1.963, 5.586, 13.515], ["Ni", 5.257, 4.791, 13.949], ["Ni", 2.415, 1.698, 14.162], ["Si", 4.572, 0.964, 14.614], ["Si", 3.712, 3.415, 14.912], ["Ni", 0.321, 2.71, 15.395], ["Ni", 3.096, 5.666, 15.559], ["Si", 0.887, 4.94, 15.919], ["Si", 1.8, 1.285, 16.352], ["Ni", 2.429, 3.534, 16.856], ["Ni", 5.203, 0.541, 16.849], ["Si", 4.626, 2.801, 17.323], ["Si", 3.707, 5.221, 17.771], ["Ni", 0.328, 4.497, 18.224], ["Ni", 3.107, 1.382, 18.25], ["Si", 0.918, 0.644, 18.752], ["Si", 1.843, 3.091, 19.132], ["Ni", 5.213, 2.356, 19.612], ["Ni", 2.429, 5.347, 19.673], ["Si", 4.629, 4.61, 20.147], ["Si", 3.7, 0.952, 20.537], ["Ni", 0.327, 0.22, 21.025], ["Ni", 3.108, 3.199, 21.058], ["Si", 0.913, 2.475, 21.536]], "upper_crystal": {"fills_the_heights_above_A": 21.739, "vectors_A": [[-5.5689, 0.0, 0.0], [0.0, -6.1081, 0.0], [0.0, 1.8314, 2.7987]], "atoms_A": [["Ni", 3.107, 5.645, 15.464], ["Ni", 5.892, 4.488, 18.219], ["Ni", 5.211, 2.35, 19.619], ["Ni", 2.427, 3.507, 16.863], ["Si", 6.48, 4.913, 15.943], ["Si", 3.695, 5.22, 17.741], ["Si", 1.839, 3.082, 19.14], ["Si", 4.624, 2.775, 17.342]]}}, "run_times": ["r²SCAN relaxation between two leads, in our DFT code (92 atoms): 12 s on one H200.", "r²SCAN relaxation of a bicrystal and its third vector, in our DFT code (144 atoms): 265 s on 32 vCPUs (Intel Xeon).", "r²SCAN relaxation of a bicrystal and its third vector, in our DFT code (144 atoms): 18 s on one H200.", "r²SCAN relaxation between two leads, in our DFT code, 2 runs (92 to 184 atoms): 231 to 316 s each on 32 vCPUs (AMD EPYC 9755, Intel Xeon).", "r²SCAN transmission in our DFT code, 2 runs (138 to 276 atoms): 1,313 to 7,460 s each on 32 vCPUs (AMD EPYC, Intel Xeon).", "PBEsol transmission in our DFT code, 2 runs (138 to 276 atoms): 1,944 to 3,854 s each on 32 vCPUs (Intel Xeon).", "LAK transmission in our DFT code, in which at least one calculation stopped for want of memory (276 atoms): 550 s on 32 vCPUs (AMD EPYC).", "LAK transmission in our DFT code, 2 runs (138 to 276 atoms): 183 to 485 s each on one H100.", "LAK transmission in our DFT code (138 atoms): 4,557 s on 32 vCPUs (Intel Xeon).", "r²SCAN relaxation of a bicrystal and its third vector, in our DFT code, 2 runs (72 atoms): 42 to 104 s each on 16 vCPUs (AMD EPYC).", "r²SCAN transmission in our DFT code (138 atoms): 133 s on one H100.", "PBEsol transmission in our DFT code (138 atoms): 114 s on one H100."]}